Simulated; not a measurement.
{"formula": "Ca2NiWO6", "space_group": "C2/m", "property": "band gap", "method": {"name": "HSE06, without phonons or spin–orbit coupling, but for the values that name the coupling", "program": "dft", "known_error": "In our tests on 44 magnetic insulators of 3d metals, HSE06 missed the measured gap, mostly an edge of absorption, by 0.7 eV on average, and was usually too wide."}, "notes": ["Whether the gap is direct is judged in the zone of the magnetic cell, which is twice as large as the crystal's primitive cell and folds its bands.", "Excitations within a partly filled d shell can absorb light far below this gap.", "That is with the moments along c, and is only an estimate, since a magnet's band edges may be other states in the two methods.", "The remaining notes are on the crystal's structure and ground state.", "r²SCAN+U can choose the wrong magnetic order, or give one to a crystal that really has none."], "structure": {"cell": {"a": 9.445, "b": 5.47, "c": 5.484, "beta": 125.32}, "sites": [["Ca", "4i", 0.2505, 0, 0.7336], ["Ni", "2a", 0, 0, 0], ["W", "2d", 0, 0.5, 0.5], ["O", "4i", 0.2615, 0, 0.1647], ["O", "8j", 0.0529, 0.256, 0.3132]], "relaxed_in": "r²SCAN+U (U = 2.4 eV on Ni and 3 eV on W)", "starting_structure": "a calculated one from the Alexandria database"}, "values": {"band_gap_eV": 4.27, "gap_type": "direct", "least_direct_gap_eV": 4.27, "band_gap_with_spin_orbit_eV": 4.17, "sizes_of_the_largest_moments_within_atomic_spheres_μB": {"Ni": 1.72}}, "measured": ["Measured on Ca2NiWO6 (P21/c): ordered moment 1.94 μB (for Ni, 10 K, neutron powder diffraction).", "Measured on Ca2NiWO6 (P21/c): ordered moment 1.94 μB (for Ni, at 10 K, by neutron diffraction, on a powder)."], "ground_state": {"method": "r²SCAN+U", "program": "dft", "energy_above_hull_meV_per_atom": 21, "band_gap_eV": 3.41, "band_gap_with_spin_orbit_eV": 3.31, "magnetic_order": "antiferromagnetic"}, "notes_on_the_results": {"notes": ["The gap with spin–orbit coupling is HSE06's, less the 0.10 eV that the coupling takes from the gap in r²SCAN+U on this structure.", "The remaining notes are on the crystal's structure and ground state.", "The crystal lies 21 meV per atom above another structure of this formula, a measured one (COD 7222333) in space group P2_1/c."]}, "run_times": {"this_property": ["HSE06 single point with band energies (20 atoms, 24 k-points, bands at 2 k-points, spin-polarised): 28 s on 16 vCPUs (AMD EPYC)."]}}